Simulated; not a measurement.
{"formula": "CsBiGeS4", "space_group": "P2_1/c", "property": "relaxed structure and ground state", "method": {"name": "LAK", "program": "VASP 6.6.1", "in_general": "The crystal is relaxed with density functional theory in VASP, a plane-wave PAW code, using LAK, a meta-GGA functional, with spin. DFT starts from a learned potential's guess (PET-MAD or PET-OMat) where that lies near the starting structure, and from the starting structure too where the guess goes far. A few collinear magnetic orders are tried wherever a moment survives, and the relaxation keeps the starting symmetry unless such an order lowers it. All this is at 0 K, for perfectly ordered crystals, without zero-point energy, spin–orbit coupling, a Hubbard U or long-range dispersion forces. VASP gives the energies, forces and stresses, and our own optimiser moves the atoms and the cell, with the stress corrected for the finite cutoff.", "caveats": ["Spin–orbit coupling, which is left out, may narrow this gap. In our tests on 266 insulators with bismuth, pooled over methods from PBE and r²SCAN to hybrids and G₀W₀, it took 0.45 eV off the gap in the median, and up to 1.7."]}, "structure": {"cell": {"a": 6.795, "b": 7.133, "c": 19.4, "beta": 112.69}, "sites": [["Cs", "4e", 0.2297, 0.2455, 0.466], ["Bi", "4e", 0.3193, 0.6755, 0.2775], ["Ge", "4e", 0.1173, 0.2205, 0.6593], ["S", "4e", 0.1609, 0.1667, 0.7793], ["S", "4e", 0.2274, 0.7424, 0.4076], ["S", "4e", 0.2762, 0.5242, 0.1343], ["S", "4e", 0.2953, 0.0245, 0.1482]], "relaxed_in": "LAK", "starting_structure": "a measured one from the Crystallography Open Database", "before_relaxation": {"space_group": "P2_1/c", "cell": {"a": 6.547, "b": 6.928, "c": 18.888, "beta": 110.17}, "sites": [["Cs", "4e", 0.2272, 0.2452, 0.4649], ["Bi", "4e", 0.3212, 0.6867, 0.2776], ["Ge", "4e", 0.1243, 0.2187, 0.6595], ["S", "4e", 0.1519, 0.1623, 0.779], ["S", "4e", 0.2212, 0.7455, 0.409], ["S", "4e", 0.2991, 0.5276, 0.1351], ["S", "4e", 0.3047, 0.0183, 0.148]]}}, "values": {"volume_Å3_per_atom": 30.98, "density_g_per_cm3": 4.16, "formation_energy_eV_per_atom": -0.781, "band_gap_eV": 2.64, "least_direct_gap_eV": 2.69, "magnetic_order": "none"}, "measured": ["Measured at 153 K: a = 6.547 Å, b = 6.928 Å, c = 18.888 Å and β = 110.17° (Yao et al., Inorganic Chemistry, 2002; COD 4319065). The relaxed volume is 7.9% larger. In the measured cell, the relaxed fractional coordinates put every atom within 0.15 Å of its measured place."], "notes_on_the_results": {"notes": ["Relaxed CsBiGeS₄: space group P2_1/c, 28 atoms in the primitive cell, 30.98 Å³ per atom, 4.16 g/cm³", "Neighbours: Cs has 8 S at 3.53 to 3.94 Å [2 more S at 4.64 to 4.75 Å]. Bi has 5 S at 2.67 to 3.22 Å [1 more S at 3.49 Å]. Ge has 4 S at 2.20 to 2.26 Å [GeS₄ tetrahedron, angles 102 to 118°]. S1 has 1 Ge at 2.26 Å, 2 Bi at 2.67 and 3.22 Å and 1 Cs at 3.53 Å. S2 has 1 Ge at 2.21 Å, 1 Bi at 2.86 Å (Ge–S–Bi 93°) and 3 Cs (1 at 3.56, 1 at 3.72 and 1 at 3.76 Å). S3 and S4 have 1 Ge at 2.20 to 2.24 Å, 1 Bi at 2.68 to 2.89 Å (Ge–S–Bi 88 to 94°) and 2 Cs at 3.60 to 3.94 Å. The shortest Bi–Ge distance is 3.56 Å.", "Formation energy: −0.781 eV per atom, from bcc Cs (space group Im-3m), rhombohedral Bi (space group R-3m), Ge (space group Fd-3m) and orthorhombic S₈ (space group Fddd).", "Magnetism: no moments survive from a start with parallel spins.", "Band gap (LAK): 2.64 eV, indirect, from a point near k = (0.33, 0.13, 0) to the zone-boundary point k = (0.5, 0, −1). At their nearest, the two edges' k-points lie 0.20 Å⁻¹ apart. The least direct gap is 2.69 eV, at the zone-boundary point k = (0.5, 0, −1). Spin–orbit coupling, which is left out, may narrow this gap. In our tests on 266 insulators with bismuth, pooled over methods from PBE and r²SCAN to hybrids and G₀W₀, it took 0.45 eV off the gap in the median, and up to 1.7. Here k is in the reciprocal axes of the conventional cell."]}, "run_times": {"this_calculation": ["VASP, LAK single point, 2 runs (28 atoms): 4.0 min (9 k-points, spin-polarised, light settings) and 8.5 min (30 k-points) on 16 vCPUs (AMD EPYC).", "The learned potential PET-OMat, finite-difference Hessian to precondition DFT's relaxation (28 atoms): 10 s on 4 vCPUs (Intel Xeon).", "VASP, LAK relaxation (28 atoms, 9 k-points, 12 steps): 24 min on 16 vCPUs (AMD EPYC).", "VASP, LAK single point with band energies (28 atoms, 12 k-points, bands at 80 k-points): 32 min on 16 vCPUs (AMD EPYC).", "Together these used 18 vCPU-hours."]}}